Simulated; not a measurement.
{"formula": "Ag3Cr(PO4)2", "space_group": "C2/m", "property": "electric field gradients and quadrupole couplings", "method": {"name": "r²SCAN+U (U = 1 eV on Cr)", "program": "dft", "known_error": "In our tests on 74 crystals, none a known magnet or with a U, 83 quadrupole couplings lay typically 10% from the measured ones, but small ones can be far off, and in four salts with nearly degenerate d orbitals Fe's Mössbauer splittings were mostly 1.6 to 3 times too large."}, "notes": ["The gradients are for atoms at rest. Vzz is the tensor's principal value of largest size. A coupling is the size of eQVzz/h, for the isotope's tabulated quadrupole moment Q (Stone, IAEA, INDC(NDS)-0833, 2021). A site's number counts its element's sites in the structure's order.", "The gradients are those of the magnetic state, whose order, uneven filling of the orbitals or slight distortion can give a site a gradient or an asymmetry that the structure's symmetry forbids. Where it makes a site's atoms differ, the largest is given. An NQR line leaves out the hyperfine field of that order, which would split it.", "The remaining notes are on the crystal's structure and ground state.", "In our tests on oxides, the gap in r²SCAN with a U missed measured ones by 0.5 eV on average, and was about as often too wide as too narrow.", "r²SCAN+U can choose the wrong magnetic order, or give one to a crystal that really has none."], "caution": "Some of these results are doubtful; see the notes after them.", "structure": {"cell": {"a": 8.503, "b": 5.314, "c": 7.382, "beta": 95.52}, "sites": [["Ag", "2a", 0, 0, 0], ["Ag", "4i", 0.3463, 0, 0.8354], ["Cr", "2c", 0, 0, 0.5], ["P", "4i", 0.3355, 0, 0.3034], ["O", "4i", 0.2239, 0, 0.4514], ["O", "4i", 0.2454, 0, 0.1117], ["O", "8j", 0.0549, 0.265, 0.6864]], "relaxed_in": "r²SCAN+U (U = 1 eV on Cr)", "starting_structure": "a guess, made by putting other elements into another crystal's structure, and relaxing or resizing it with learned potentials"}, "values": {"sites": {"Ag1": {"Vzz_1e21_V_per_m2": -14.6, "asymmetry": 0.7}, "Ag2": {"Vzz_1e21_V_per_m2": -9.09, "asymmetry": 0.89}, "Cr": {"Vzz_1e21_V_per_m2": 0.92, "asymmetry": 0.6, "isotope": "53Cr", "quadrupole_coupling_size_MHz": 3.32, "highest_NQR_line_MHz": 1.76}, "P": {"Vzz_1e21_V_per_m2": -0.81, "asymmetry": 0.27}, "O1": {"Vzz_1e21_V_per_m2": 10.5, "asymmetry": 0.41, "Vzz_axis": "towards a neighbouring P", "isotope": "17O", "quadrupole_coupling_size_MHz": 6.47, "highest_NQR_line_MHz": 1.88}, "O2": {"Vzz_1e21_V_per_m2": 9.07, "asymmetry": 0.47, "Vzz_axis": "towards a neighbouring P", "isotope": "17O", "quadrupole_coupling_size_MHz": 5.61, "highest_NQR_line_MHz": 1.62}, "O3": {"Vzz_1e21_V_per_m2": 9.02, "asymmetry": 0.49, "Vzz_axis": "towards a neighbouring P", "isotope": "17O", "quadrupole_coupling_size_MHz": 5.59, "highest_NQR_line_MHz": 1.61}}}, "ground_state": {"method": "r²SCAN+U", "program": "dft", "energy_above_hull_meV_per_atom": 3, "magnetic_order": "antiferromagnetic"}, "notes_on_the_results": {"notes": ["By Löwdin's projections, O1's p orbital along the axis of Vzz holds 1.54 electrons, and the two across it 1.79 each on average; O2's p orbital along the axis of Vzz holds 1.57 electrons, and the two across it 1.79 each on average; O3's p orbital along the axis of Vzz holds 1.55 electrons, and the two across it 1.78 each on average. These counts move charge from anions to cations, so they compare only between sites with like neighbours, and to about 0.03 electron. In our tests such counts followed large changes of a gradient, but not always those of about 10%.", "Where the asymmetry is near 1, Vzz's sign and axis say little."]}, "run_times": {"this_property": ["r²SCAN+U single point with electric field gradients (28 atoms, 128 k-points, spin-polarised): 42 s on 16 vCPUs (AMD EPYC).", "r²SCAN+U single point (28 atoms, 128 k-points, spin-polarised): 50 s on 16 vCPUs (AMD EPYC).", "Together these used 25 vCPU-minutes."]}}